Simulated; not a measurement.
{"fragment": "dmap", "formula": "C5H12NO", "abbreviations": {"dmap": "1-dimethylamino-2-propoxide, C5H12NO"}, "face": "NiAl(100)", "about": "Part of a network of reactions for the thermal atomic layer deposition of NiAl on itself. The slab was cut from the crystal at rev-vdW-DF2's lattice (a = 2.881 Å), and is 8.6 Å thick, with its lowest 57% of atoms held and Al outermost. In rev-vdW-DF2 its surface energy is 26% above that of the lowest face that was tried, (110), at chemical potentials midway between those of the film's equilibria with its two neighbouring solids. In rev-vdW-DF2's tests of this slab with Cl, CO and an adatom, a finer k-mesh than the energies' moved an energy of adsorption by up to 0.02 eV (1.4%), a wider cell (where the site was the same) by 0.007 eV (0.4%), and more held layers by 0.03 eV (1.9%), where the percentages are of those energies' mean size.", "method": "Plane-wave PAW DFT. rev-vdW-DF2 made the structures and vibrations, from starts that learned potentials proposed, and r²SCAN+rVV10, optB88-vdW and RPBE are single points on those structures. optB88-vdW is close kin to rev-vdW-DF2, so their agreement shows little, and RPBE has no dispersion, so it binds large fragments too weakly. A star marks what is adsorbed. Each fragment is alone in its cell on a clean face, where a film that grows is crowded and rough. Energies are electronic, with no zero-point energy unless they say so. The slab is Al48Ni36, with its lowest 48 atoms held, in a cell of 1.00 nm² by 27.5 Å, with a dipole correction. Its k-mesh is 2×2 shifted for structures and 3×3 shifted for energies, which are extrapolated from a Gaussian smearing of 0.2 eV. Each energy had a search for lower electronic states. rev-vdW-DF2's also tested for a magnet, and the other methods have spin only where it found one. Free molecules and solids were relaxed in rev-vdW-DF2 too, in cells and meshes of their own, and each method has one cutoff for them and the slab. Atoms count as bonded within 1.22 times the sum of their covalent radii plus 0.1 Å, and hollows of different stacking aren't told apart. Wavenumbers are with the slab held still, so by the reduced mass the stretch of a bond to one of its atoms is too low, by up to about half where that atom is much the lighter.", "search": "The learned potential PET-MAD relaxed 112 starts, which were made by docking it at random sites. It then tried 96 changes to the lowest. Another learned potential relaxed 144 more starts. DFT relaxed 5 of the proposed structures.", "known_errors": ["Against 9 binding energies of H, O and small molecules on Ru, Rh and Ir, derived from measurements, the mean absolute error was 0.33 eV (29% of the mean size) in rev-vdW-DF2, 0.49 (43%) in r²SCAN+rVV10, 0.33 (29%) in optB88-vdW and 0.29 (25%) in RPBE. In rev-vdW-DF2, all of them were too strong. RPBE's error is mostly that of NH₃ and two alkanes, which it binds too weakly or not at all. In rev-vdW-DF2, 7 differences between them of over 0.2 eV (0.61 on average) were 25% off, and 100% had the right sign. So rev-vdW-DF2 missed our pass mark (0.2 eV and 25%, with differences under 50% off and 85% right in sign). Trends between faces are barely tested. No measured case had a halogen, a precursor or a large ligand, or was on Mo or a compound.", "A random 75 early fragments were searched again, about three times as hard and from another seed. In rev-vdW-DF2 that found a state over 0.1 eV lower (3% of a mean formation energy) in 6 of them, by at most 0.8 eV. The larger ones among them had had about 50 to 65 starts on PET-MAD, where later ones have 112."], "first_starts_that_became_something_else_on_PET-MAD": {"CH3N(CH3)CH2C(CH3)O* + H*": 3}, "formation_energy_eV": {"reaction": "5 CH4(g) + H2O(g) + NH3(g) → dmap* + 6.5 H2(g)", "rev-vdW-DF2": 1.82, "r²SCAN+rVV10": 2.21, "optB88-vdW": 1.63, "RPBE": 4.29, "range": "2.66 eV, 107% of their mean size (0.58 eV without RPBE)", "signs": "agree"}, "in_rev-vdW-DF2": {"bonded": "O to 2 Al; N to 1 Al", "bonds_to_the_slab_Å": {"O7–Al(s)": [1.92, 1.93], "N11–Al(s)": [2.23]}, "own_bonds_Å": {"C1–C5": 1.52, "C5–O7": 1.44, "C5–C8": 1.52, "C8–N11": 1.5, "N11–C12": 1.49, "N11–C16": 1.49}, "bader_charge_e": -1.11, "bader_charges_e": {"C1": 0.03, "C5": 0.48, "O7": -1.44, "C8": 0.27, "N11": -1.09, "C12": 0.27, "C16": 0.26}, "work_function_eV": {"clean": 4.22, "with_it": 2.86}, "largest_move_of_a_slab_atom_Å": 0.21, "wavenumbers_cm-1": "46 82 90 148 165 192 223 237 238 259 294 326 349 403 458 481 520 551 809 853 901 916 969 993 1048 1067 1076 1110 1153 1160 1202 1271 1286 1329 1354 1367 1383 1406 1415 1421 1422 1434 1436 1441 1447 2885 2893 2897 2901 2933 2938 2966 2985 3005 3010 3010 3019", "poses_and_their_eV_above_it_on_the_structures_mesh": [["O to 2 Al; N to 1 Al", 0.0], ["O to 1 Al; N to 1 Al", 0.13], ["O to 1 Al; N to 1 Al", 0.15], ["O to 1 Al; N to 1 Al", 0.24]], "structure_Å": "C1 0.00 0.00 3.71; H2 1.05 0.33 3.73; H3 -0.44 0.12 4.71; H4 -0.01 -1.07 3.44; C5 -0.78 0.79 2.66; H6 -1.84 0.46 2.67; O7 -0.24 0.48 1.36; C8 -0.69 2.29 2.94; H9 0.28 2.66 2.58; H10 -0.71 2.43 4.04; N11 -1.76 3.17 2.37; C12 -3.07 2.81 2.96; H13 -3.00 2.80 4.06; H14 -3.82 3.55 2.65; H15 -3.41 1.83 2.60; C16 -1.44 4.54 2.85; H17 -1.44 4.56 3.96; H18 -0.44 4.84 2.49; H19 -2.19 5.25 2.47; Al(s) -0.99 -0.67 0.00; Al(s) 0.57 1.55 -0.01; Al(s) -1.88 3.20 0.14"}, "run_times": ["a search for a fragment's poses with the learned potential PET-MAD (103 atoms): 1,239 s on 16 vCPUs (Intel Xeon).", "relaxations with a learned potential, and not DFT (103 atoms): 32 s on one shared H100.", "rev-vdW-DF2 relaxation of a slab, 6 runs (84 to 103 atoms): 53 to 727 s each on 16 vCPUs (AMD EPYC, Intel Xeon).", "rev-vdW-DF2 single point on a slab, with a search for lower electronic states, 3 runs (84 to 103 atoms): 37 to 291 s each on 16 vCPUs (AMD EPYC, Intel Xeon).", "r²SCAN+rVV10 single point on a slab, with a search for lower electronic states, 2 runs (84 to 103 atoms): 130 to 136 s each on 16 vCPUs (AMD EPYC).", "optB88-vdW single point on a slab, with a search for lower electronic states, 2 runs (84 to 103 atoms): 44 to 73 s each on 16 vCPUs (Intel Xeon).", "RPBE single point on a slab, with a search for lower electronic states, 2 runs (84 to 103 atoms): 44 to 59 s each on 16 vCPUs (AMD EPYC, Intel Xeon).", "rev-vdW-DF2 force constants of an adsorbate by finite differences in the DFT code, 4 runs (103 atoms): 402 to 716 s each on 16 vCPUs (AMD EPYC, Intel Xeon)."]}